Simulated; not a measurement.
{"formula": "Ba3Ta2S7", "space_group": "Cmmm", "property": "electric field gradients and quadrupole couplings", "method": {"name": "r²SCAN+rVV10", "program": "dft", "known_error": "In our tests on 74 crystals, 83 quadrupole couplings of various elements lay typically 10% from the measured ones, and within 25% four times in five, though small ones can be far off."}, "notes": ["Spin–orbit coupling is left out, which can move the gradients at and beside Ta. In our tests it moved some heavy elements' by next to nothing, and Bi's in Bi₂Se₃ by over half."], "caution": "Some of these results are doubtful; see the notes after them.", "values": {"sites": null}, "structure": {"cell": {"a": 4.877, "b": 24.931, "c": 4.737}, "sites": [["Ba", "2a", 0, 0, 0], ["Ba", "4i", 0, 0.1835, 0], ["Ta", "4j", 0, 0.4015, 0.5], ["S", "2c", 0.5, 0, 0.5], ["S", "4i", 0, 0.4012, 0], ["S", "4j", 0, 0.0956, 0.5], ["S", "4j", 0, 0.3016, 0.5]], "relaxed_in": "r²SCAN+rVV10", "starting_structure": "a calculated one from the Alexandria database"}, "ground_state": {"method": "r²SCAN+rVV10", "program": "dft", "energy_above_hull_meV_per_atom": 93, "magnetic_order": "none"}, "notes_on_the_results": {"notes": ["The gradients are for atoms at rest. Vzz is the tensor's principal value of largest size, in 10²¹ V/m², and η its asymmetry. C_Q is the size of eQVzz/h, for ³³S, which has spin 3/2 and Q = −69.4 mb (Stone, IAEA, INDC(NDS)-0833, 2021). A site's number counts its element's sites in the structure's order. None is given as a value, since a gradient at S didn't settle.", "At S1, Vzz = +2.16 along b (towards a neighbouring Ta) and η = 0.29, so ³³S has C_Q = 3.63 MHz and its NQR line at 1.84 MHz.", "The gradient at S2 didn't settle, since its Vzz of about −0.64 changes by 0.19 on a coarser mesh of k-points.", "At S3, Vzz = +3.23 along a (towards a neighbouring Ta) and η = 0.21, so ³³S has C_Q = 5.43 MHz and its NQR line at 2.73 MHz. A coarser mesh of k-points changes it by 8%.", "At S4, Vzz = +2.06 along b (towards a neighbouring Ta) and η = 0.75, so ³³S has C_Q = 3.46 MHz and its NQR line at 1.89 MHz. A coarser mesh of k-points changes it by 8%.", "By Löwdin's projections, S1's p orbital along the axis of Vzz holds 1.51 electrons, and the two across it 1.59 each on average; S3's p orbital along the axis of Vzz holds 1.49 electrons, and the two across it 1.59 each on average; S4's p orbital along the axis of Vzz holds 1.53 electrons, and the two across it 1.61 each on average. These counts move charge from anions to cations, so they compare only between sites with like neighbours, and to about 0.03 electron. In our tests an imbalance of under 0.2 electron followed the gradient poorly.", "Vzz at other sites: Ba1 −1.95, Ba2 +6.71, Ta +10.5.", "At another element's site that isn't called unsure, a coarser mesh of k-points may change the gradient by up to a quarter, or by 0.04 × 10²¹ V/m² where it is small.", "The remaining notes are on the crystal's structure and ground state.", "Another structure of this formula, one from Alexandria in space group I4/mmm, lies 62 meV per atom below the crystal."]}, "run_times": {"this_property": ["r²SCAN+rVV10 single point with electric field gradients, 2 runs (12 atoms): 8 s (704 k-points) and 9 s (280 k-points) on 16 vCPUs (AMD EPYC).", "r²SCAN+rVV10 single point (12 atoms, 280 k-points): 16 s on 16 vCPUs (Intel Xeon).", "Together these used 8.8 vCPU-minutes."]}}